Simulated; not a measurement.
{"subject": "Diffusion of one Mg adatom at a B step (with a triangular microfacet) of Ru(0001)", "series": ["Adatoms at a B step (with a triangular microfacet) of Ru(0001), in which the adatom changes", "Mg adatoms at a B step (with a triangular microfacet) of metals' close-packed faces, in which the substrate's metal changes"], "substrate": "The cell has Ru₁₀₈ and one adatom, in 8.07 × 19.12 Å at 90°, and is 24.6 Å high. It was cut from the hcp crystal (a = 2.691 Å in PBEsol, and r²SCAN+rVV10's c/a of 1.577), with close-packed rows along x, and its lowest 54 atoms are held. The slab is the vicinal (1 0 -1 8) face, whose straight steps have no kinks and lie only four or five rows apart. The clean slab was relaxed in each semilocal method, also from one random shake, which found nothing lower by over 0.02 eV. No other reconstruction was tried, whatever the real face does.", "method": {"PBEsol": "Plane-wave PAW in the DFT code, with a cutoff of 420 eV (the middle of a smooth one), 4 × 2 k-points shifted off Γ, Gaussian smearing of 0.15 eV extrapolated to zero, and a dipole correction. Sites and saddles were run without spin, unless a test of each found a lower magnetic state. Each site and saddle is converged to 0.03 eV/Å on DFT's own forces, and each saddle's DFT curvature along its path is negative or nearly zero, unless a doubt says otherwise. Forces had an SCF tolerance of 1e-6 eV an atom, which is looser than the default. Each energy had the default, and the program's search for lower electronic states. In a magnetic slab that search keeps the order of the slab's moments.", "r²SCAN+rVV10": "Converged in the same way at its own lattice constant (+0.2%), with a cutoff of 450 eV. Its points began at PBEsol's, and it had no search of its own for other sites or paths.", "RPBE": "Converged in the same way at its own lattice constant (+1.6%), with a cutoff of 420 eV. Its points began at PBEsol's, and it had no search of its own for other sites or paths.", "search": "The learned potential PET-MAD-S v1.6.0 and then PET-OMAD-S v1.0.0, corrected to this case's 44 PBEsol points, proposed the structures. From 17 unlike places it found 5 sites and traced 4 paths between sites, and 1 exchange with one surface atom, of which DFT followed the lowest if it came within about 0.6 eV of the hops. Every energy here is DFT's, but which sites a saddle joins, and the stability of each point in other directions, rest on that corrected potential. An exchange that DFT didn't follow can still end far below the adatom's lowest site.", "left_out": "The energies have no zero-point or thermal part, and no spin–orbit coupling. The cell is neutral, and the surface has no defects but those named."}, "known_errors": ["Against 5 measured barriers along steps, r²SCAN+rVV10's median error is 35% (0.27 eV), and against 10 measured Ehrlich–Schwoebel barriers it is 0.15 eV (120% of their mean size), with 0.68 eV the worst. PBEsol's are 39% and 136%, and RPBE's 30% and 98%. Always guessing the median measured value would err by 18% and 0.05 eV (44%), so both miss our marks. It was noticed afterwards that one measured descent probably counts from a trap at the step's brink. Counted so, r²SCAN+rVV10's median error falls to 0.10 eV (85%), which still misses. Real steps have kinks, at which descent can be easier. On flat faces, mostly of metals, r²SCAN+rVV10's barriers have a median error of 26% against 87 measurements, which misses our mark of 20%.", "Against 26 measured adsorption energies of metal atoms, nearly all on metals, r²SCAN+rVV10's median error is 26% (0.53 eV; always guessing the measured median gives 15%), and it binds too strongly in 21. That misses our mark of 10%.", "A harder search from other starts, begun on another potential, was made for 7 random cases of this sort (1 slower one had not ended, and may do worse). It changed none of 27 barriers by over 0.03 eV, and 1 more had a value in only one of the searches. Rearranged structures are only met by chance, and it met one over 0.1 eV below the usual search's lowest in none of those cases.", "In 4 random cases at steps, one more layer with a finer k-mesh and more vacuum changed barriers by a mean of 0.02 eV (4% of their mean size) and at most 0.05 eV, and adsorption energies by a mean of 0.01 eV (1% or less of their mean size) and at most 0.01 eV. It changed one case's Ehrlich–Schwoebel barriers by more, from +0.09 to -0.06 eV by a hop, and from -0.07 to -0.16 by exchange. Wider terraces weren't tried. "], "meanings": "An adsorption energy is from the clean slab and the free atom, and is negative where the atom binds. The terrace's hop runs along the step, between the first and second rows behind the edge's own. A barrier for descending counts from the lowest site at the brink, or from the terrace's if the brink has none. An Ehrlich–Schwoebel barrier is the descent's saddle less that of the terrace's hop. In an exchange the adatom takes the place of an atom of the edge, and pushes it out to the step's foot. Exchange on the terrace and along the foot isn't covered, though on some (100) faces it is the terrace's easier move.", "doubts": ["Some of these results are doubtful; see the notes after them."], "energies_eV": {"barrier for hopping on the terrace": {"PBEsol": 0.07, "r²SCAN+rVV10": 0.07, "RPBE": 0.064}, "barrier for hopping along the step's foot": {"PBEsol": 0.281, "r²SCAN+rVV10": 0.258, "RPBE": 0.26}, "barrier for descending by a hop": {"PBEsol": 0.644, "r²SCAN+rVV10": 0.655, "RPBE": 0.557}, "Ehrlich–Schwoebel barrier, by a hop": {"PBEsol": 0.716, "r²SCAN+rVV10": 0.744, "RPBE": 0.617}, "energy at the step's foot, from the terrace": {"PBEsol": -0.463, "r²SCAN+rVV10": -0.434, "RPBE": -0.404}, "adsorption energy at the step's foot": {"PBEsol": -3.009, "r²SCAN+rVV10": -3.084, "RPBE": -2.334}}, "agreement_between_methods": ["The barrier for hopping along the step's foot spans 0.023 eV among these 3 methods, or 9% of their mean size.", "The adsorption energy at the step's foot spans 0.750 eV among these 3 methods, or 27% of their mean size.", "They agree on the sign of each energy that more than one of them gives."], "rates_per_second": {"about": "At 25, 100, 250 and 400 °C, for crossing one copy of that saddle from the site that its barrier counts from, by transition-state theory with no tunnelling or recrossing. Every method takes PBEsol's prefactors, which treat the adatom alone, on a held slab, as a quantum harmonic oscillator. The prefactors haven't been checked against measurements, and an error of 0.1 eV in a barrier changes a rate 49-fold at 25 °C and 5.6-fold at 400 °C.", "hopping on the terrace": {"prefactor": "2.3e12, 2.3e12, 2.3e12, 2.3e12 (from vibrations of 3.1, 3.2 and 8.2 THz at the site, and 4.2 and 8.2 THz across the saddle)", "note": "The barrier is under 3 kT from 25 °C in PBEsol, r²SCAN+rVV10 and RPBE. The motion is then no longer by separate hops, and the rate is only a scale.", "PBEsol": "1.5e11, 2.6e11, 4.9e11, 6.9e11", "r²SCAN+rVV10": "1.5e11, 2.6e11, 4.9e11, 6.9e11", "RPBE": "1.9e11, 3.2e11, 5.6e11, 7.6e11", "fastest_over_slowest": "1.3, 1.2, 1.1, 1.1"}, "hopping along the step's foot": {"prefactor": "2.8e12, 2.8e12, 2.8e12, 2.8e12 (from vibrations of 3.5, 5.5 and 7.4 THz at the site, and 6.7 and 7.6 THz across the saddle)", "PBEsol": "4.9e7, 4.4e8, 5.5e9, 2.2e10", "r²SCAN+rVV10": "1.2e8, 9.1e8, 9.1e9, 3.3e10", "RPBE": "1.1e8, 8.5e8, 8.7e9, 3.1e10", "fastest_over_slowest": "2.4, 2, 1.7, 1.5"}, "descending by a hop": {"prefactor": "2.8e12, 2.7e12, 2.7e12, 2.7e12 (from vibrations of 2.2, 3.6 and 8.1 THz at the site, and 3.4 and 7.0 THz across the saddle)", "PBEsol": "3.6e1, 5.5e3, 1.7e6, 4.1e7", "r²SCAN+rVV10": "2.3e1, 3.9e3, 1.3e6, 3.4e7", "RPBE": "1.1e3, 8.2e4, 1.2e7, 1.8e8", "fastest_over_slowest": "45, 21, 8.8, 5.4"}}, "sites_and_saddles_in_PBEsol": {"terrace site": {"nearest_neighbours_A": "1 Ru at 2.66, 2 Ru at 2.67", "distance_beyond_the_edge's_row_A": -3.76, "height_over_the_edge's_row_A": 2.16, "most_displaced_atom_of_the_slab": "Ru, by 0.04 Å", "adatom's_Bader_charge_e": 1.15, "adatom's_Hirshfeld_moment_muB": 0.0, "change_in_the_work_function_eV": -0.57, "atoms_around_the_adatom_A": "Mg 0.00 0.00 0.00; Ru 1.36 -0.33 -2.26; Ru -1.39 -0.33 -2.26; Ru -0.01 2.03 -1.74; Ru 2.67 1.98 -1.74; Ru -0.01 -2.56 -2.76; Ru -2.70 1.98 -1.74; Ru -0.01 0.92 -4.07"}, "saddle on the terrace": {"energy_over_the_terrace_site_eV": 0.07, "nearest_neighbours_A": "1 Ru at 2.58, 1 Ru at 2.60", "distance_beyond_the_edge's_row_A": -3.36, "height_over_the_edge's_row_A": 2.18, "most_displaced_atom_of_the_slab": "Ru, by 0.06 Å", "adatom's_Bader_charge_e": 1.13, "adatom's_Hirshfeld_moment_muB": 0.0, "change_in_the_work_function_eV": -0.59, "adatom's_rough_share_of_the_motion_along_the_path": 0.99, "atoms_around_the_adatom_A": "Mg 0.00 0.00 0.00; Ru -0.63 -0.74 -2.39; Ru 0.77 1.65 -1.86; Ru -1.94 1.60 -1.84; Ru 2.07 -0.70 -2.34; Ru -0.61 3.76 -1.38; Ru -3.30 -0.69 -2.36; Ru 0.74 -2.95 -2.87"}, "site at the brink": {"energy_over_the_terrace_site_eV": 0.141, "nearest_neighbours_A": "2 Ru at 2.64, 1 Ru at 2.76", "distance_beyond_the_edge's_row_A": -1.66, "height_over_the_edge's_row_A": 2.18, "most_displaced_atom_of_the_slab": "Ru, by 0.04 Å", "adatom's_Bader_charge_e": 1.11, "adatom's_Hirshfeld_moment_muB": 0.0, "change_in_the_work_function_eV": -0.6, "atoms_around_the_adatom_A": "Mg 0.00 0.00 0.00; Ru -1.38 -0.08 -2.25; Ru 1.39 -0.07 -2.25; Ru 0.01 2.13 -1.75; Ru 0.00 -2.35 -2.73; Ru -2.69 2.10 -1.75; Ru 2.70 2.10 -1.75; Ru 0.00 1.15 -4.04"}, "saddle of the descent by a hop": {"energy_over_the_terrace_site_eV": 0.786, "nearest_neighbours_A": "2 Ru at 2.65", "distance_beyond_the_edge's_row_A": 1.23, "height_over_the_edge's_row_A": 1.92, "most_displaced_atom_of_the_slab": "Ru, by 0.03 Å", "adatom's_Bader_charge_e": 0.9, "adatom's_Hirshfeld_moment_muB": 0.0, "change_in_the_work_function_eV": -0.53, "adatom's_rough_share_of_the_motion_along_the_path": 0.98, "atoms_around_the_adatom_A": "Mg 0.00 0.00 0.00; Ru 1.37 -0.76 -2.13; Ru -1.37 -0.76 -2.13; Ru 0.00 -2.91 -2.61; Ru 0.00 0.58 -3.87; Ru 4.03 -0.77 -2.14; Ru 1.35 2.82 -3.46; Ru -1.35 2.82 -3.46"}, "site at the step's foot": {"energy_over_the_terrace_site_eV": -0.463, "nearest_neighbours_A": "1 Ru at 2.73, 2 Ru at 2.75, 2 Ru at 2.85", "distance_beyond_the_edge's_row_A": 2.5, "height_over_the_edge's_row_A": 0.18, "most_displaced_atom_of_the_slab": "Ru, by 0.05 Å", "adatom's_Bader_charge_e": 1.27, "adatom's_Hirshfeld_moment_muB": 0.0, "change_in_the_work_function_eV": -0.26, "atoms_around_the_adatom_A": "Mg 0.00 0.00 0.00; Ru 0.00 -1.06 -2.52; Ru -1.37 1.22 -2.05; Ru 1.37 1.22 -2.05; Ru -1.36 -2.41 -0.71; Ru 1.36 -2.41 -0.71; Ru -2.69 -1.04 -2.47; Ru 2.69 -1.04 -2.47; Ru 0.00 3.50 -1.55"}, "saddle along the step's foot": {"energy_over_the_terrace_site_eV": -0.182, "nearest_neighbours_A": "1 Ru at 2.53, 1 Ru at 2.60, 2 Ru at 3.04", "distance_beyond_the_edge's_row_A": 2.49, "height_over_the_edge's_row_A": 0.26, "most_displaced_atom_of_the_slab": "Ru, by 0.12 Å", "adatom's_Bader_charge_e": 1.26, "adatom's_Hirshfeld_moment_muB": 0.0, "change_in_the_work_function_eV": -0.29, "adatom's_rough_share_of_the_motion_along_the_path": 0.99, "atoms_around_the_adatom_A": "Mg 0.00 0.00 0.00; Ru 0.00 1.30 -2.17; Ru 0.00 -2.48 -0.76; Ru -1.34 -1.02 -2.53; Ru 1.34 -1.02 -2.53; Ru -2.69 1.22 -2.11; Ru 2.69 1.22 -2.11; Ru -2.68 -2.38 -0.79; Ru 2.68 -2.38 -0.79; Ru -1.34 3.54 -1.63; Ru 1.34 3.54 -1.63"}}, "clean_surface": {"work_function_eV": {"PBEsol": 4.85, "r²SCAN+rVV10": 4.81, "RPBE": 4.54}, "largest_Hirshfeld_moment_of_an_atom_muB": {"PBEsol": 0.0, "r²SCAN+rVV10": 0.88, "RPBE": 0.0}}, "free_atom": {"moment_muB": {"PBEsol": 0.0, "r²SCAN+rVV10": 0.0, "RPBE": 0.0}}, "notes_on_the_results": {"doubts": ["The clean slab is magnetic in r²SCAN+rVV10 (up to 0.88 μB on an atom), but not in PBEsol and RPBE. That magnetism may be an error of the functional, which its values then carry."]}, "run_times": ["r²SCAN+rVV10 relaxation of a bulk metal in the DFT code (2 atoms): 12 s on 8 vCPUs (AMD EPYC).", "r²SCAN+rVV10 relaxation of a clean slab (108 atoms): 201 s on one H100.", "PBEsol relaxation of a bulk metal in the DFT code (2 atoms): 8 s on 8 vCPUs (AMD EPYC).", "PBEsol relaxation of a clean slab, 2 runs (108 atoms): 13 to 35 s each on one H100.", "search for sites and paths on the learned potential PET-MAD-S v1.6.0 (109 atoms): 357 s on 8 vCPUs (AMD EPYC).", "PBEsol single points that steer the search in the DFT code, 4 runs (109 atoms): 14 to 26 s each on one H100.", "search for sites and paths on the learned potential PET-OMAD-S v1.0.0, corrected to the DFT points so far, 5 runs (109 atoms): 174 to 344 s each on 8 vCPUs (AMD EPYC, Intel Xeon).", "PBEsol points that settle a minimum, and its search for lower states, in the DFT code, 4 runs (109 atoms): 36 to 40 s each on one H100.", "PBEsol points that settle a saddle, and its search for lower states, in the DFT code, 4 runs (109 atoms): 42 to 124 s each on one H100.", "PBEsol single point of a clean slab, with the search for lower states, in the DFT code (108 atoms): 27 s on one H100.", "PBEsol states of a free atom in the DFT code (1 atoms): 6 s on 8 vCPUs (AMD EPYC).", "PBEsol single points for the adatom's vibrations in the DFT code, 6 runs (109 atoms): 24 to 38 s each on one H100.", "r²SCAN+rVV10 single point of a clean slab, with the search for lower states, in the DFT code (108 atoms): 150 s on one H100.", "r²SCAN+rVV10 states of a free atom in the DFT code (1 atoms): 36 s on 8 vCPUs (AMD EPYC).", "r²SCAN+rVV10 points that settle a minimum, and its search for lower states, in the DFT code, 3 runs (109 atoms): 142 to 218 s each on one H100.", "r²SCAN+rVV10 points that settle a saddle, and its search for lower states, in the DFT code, 3 runs (109 atoms): 176 to 265 s each on one H100.", "RPBE relaxation of a bulk metal in the DFT code (2 atoms): 8 s on 8 vCPUs (AMD EPYC).", "RPBE relaxation of a clean slab, 2 runs (108 atoms): 15 to 30 s each on one H100.", "RPBE single point of a clean slab, with the search for lower states, in the DFT code (108 atoms): 28 s on one H100.", "RPBE states of a free atom in the DFT code (1 atoms): 7 s on 8 vCPUs (AMD EPYC).", "RPBE points that settle a minimum, and its search for lower states, in the DFT code, 3 runs (109 atoms): 36 to 50 s each on one H100.", "RPBE points that settle a saddle, and its search for lower states, in the DFT code, 3 runs (109 atoms): 38 to 59 s each on one H100."]}